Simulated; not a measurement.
{"what": "Modifying a surface, as before an etch: added Br, on bare VN(100)", "coverage": "2 Br atoms in the cell, which is 3.0 per nm², or 1/4 for each (1×1) cell of the unreconstructed face", "series": "The coverage changes, through 1, 2, 4, 6, 8 and 12 in the cell.", "method": "Plane-wave PAW DFT in our DFT code, with a smooth cutoff centred on 570 eV, a shifted 4×4 mesh, a dipole correction, and Gaussian smearing of 0.2 eV, extrapolated to zero. Slabs and gases were relaxed in r²SCAN+rVV10. RPBE and rev-vdW-DF2 are single points on the r²SCAN+rVV10 structures and lattice, and of those only rev-vdW-DF2 has dispersion. The cell keeps the untreated lattice, so a modified layer can be strained. Energies have no zero-point, thermal or spin–orbit terms, and none is a barrier. Each slab's energy had a search for lower electronic states, spin-polarised ones included. Each gas is the lowest of a few shapes, in each functional's own lowest spin, which needn't be the measured ground state.", "starting_surface": "V₃₂N₃₂, over 67.0 Å². The slab was cut from the bulk crystal, with 4 atomic layers. The lowest 2 are held at the bulk's places.", "search": "Basin hopping with short anneals, on the learned potentials PET-MAD-XS and PET-MAD-S (1.6), which have no spin, tried 5,595 structures, with the added atoms on the surface, in its bonds and beneath it. The lowest structures with other added elements were also tried here, first on a learned potential. The surface's own atoms could move, but none was added or lost. A structure didn't count if a molecule had come off, if two like added atoms had bonded, if one lay among the held atoms, or if it stood over 6 Å above the starting top. DFT calculated 7 of them and relaxed 2, with PET-MAD-S choosing the optimiser's steps. The lowest in this cell needn't be the real surface's form, nor one that it can reach.", "known_errors": "This surface's values haven't been checked against measurements. On elemental metals, r²SCAN+rVV10 overbound 14 measured adatoms by a mean 12% of their bonds (0.41 eV), and RPBE erred by 5%. Against nine measured enthalpies of reactions among main-group gases, the bare electronic energies were off by a mean 2% (0.16 eV) in r²SCAN+rVV10, 8% in RPBE, 5% in rev-vdW-DF2 and 2% in HSE06. Against four of tungsten's fluorides, which also lack spin–orbit coupling, r²SCAN+rVV10 overbound by a mean 7% (0.9 eV). Removal energies haven't been checked against measurements, and aren't etch rates. They can jump by several eV between coverages, with how well the hole heals. Of about 1,600 whose remaining atoms another calculation also reached, a fifth were over 10% lower with the rest in its lowest known form. RPBE's removal energies can be far below the others'. In one test each on Si, TiN and HfO₂, relaxing the slabs in RPBE at its own volume raised them by 1, 5 and 19% (up to 0.65 eV), which closed under a fifth of that difference. A second search, twice as hard and from another seed, ended over 0.05 eV a cell above or below the first in 3 of 78 plain overlayers, and in 33 of 76 rebuilt layers. Those 33 differed by a median 3% of the mean reaction energy (0.04 eV), and four by over 10%. On the same structures and one k-point, VASP differed from our DFT code by a mean 0.7% in both 173 reaction energies (0.01 eV) and 100 removal energies (0.03 eV). ", "doubts": ["Some of these results are doubtful; see the notes after them."], "lowest_structure_in_r²SCAN+rVV10": "The added atoms lie on the surface, and break none of its back bonds.", "reaction_energies_eV (negative is downhill)": [{"reaction": "1/2 Br₂(g) → Br(surface)", "mean_from_the_starting_surface": {"r²SCAN+rVV10": -1.83, "RPBE": -1.04, "rev-vdW-DF2": -1.33}, "methods_on_its_sign": "they agree", "mean_from_1_to_2_in_the_cell": {"r²SCAN+rVV10": -1.69, "RPBE": -1.04, "rev-vdW-DF2": -1.33}}, {"reaction": "Br(g) → Br(surface)", "mean_from_the_starting_surface": {"r²SCAN+rVV10": -3.0, "RPBE": -2.16, "rev-vdW-DF2": -2.57}, "methods_on_its_sign": "they agree"}, {"reaction": "HBr(g) → Br(surface) + 1/2 H₂(g)", "mean_from_the_starting_surface": {"r²SCAN+rVV10": -1.31, "RPBE": -0.57, "rev-vdW-DF2": -0.89}, "methods_on_its_sign": "they agree"}], "taking_off_an_atom": {"about": "The energy to take one atom of the surface into the gas, alone or with ligands from within 5 Å. PET-MAD-S ranked up to 12 unlike atoms that have enough within that reach, mostly with only their own and the nearest others, and DFT relaxed what the easiest of those left behind. That had no further search, so each value is an upper bound on its reaction's energy in this cell. A lone atom was taken from a modified site. Bonds and moves are net changes, since a like atom can drop into the hole. Only these products were tried.", "from_this_surface": [{"leaves_as": "VBr(g)", "its_unpaired_electrons_in_r²SCAN+rVV10": 4, "energy_eV": {"r²SCAN+rVV10": 6.53, "RPBE": 4.91, "rev-vdW-DF2": 6.38}, "methods_on_the_sign": "they agree", "bonds_cut": {"V–N": 5}, "its_ligands": "It had 1 of its 1 ligand already.", "atoms_tried": 3, "largest_move_of_the_rest_Å": 0.2, "doubts": ["Some of these results are doubtful; see the notes after them."], "notes_on_the_results": {"doubts": ["It's magnetic in r²SCAN+rVV10 (33.2 μB over all atoms) but hardly or not at all in rev-vdW-DF2, so that may be r²SCAN's known excess of magnetism.", "In r²SCAN+rVV10 the program warned of: unconfirmed state.", "In RPBE the program warned of: unconfirmed state.", "In rev-vdW-DF2 the program warned of: unconfirmed state."]}}], "from_the_starting_surface": [{"leaves_as": "V(g)", "its_unpaired_electrons_in_r²SCAN+rVV10": 5, "energy_eV": {"r²SCAN+rVV10": 7.63, "RPBE": 6.79, "rev-vdW-DF2": 8.02}, "methods_on_the_sign": "they agree", "bonds_cut": {"V–N": 5}, "atoms_tried": 1, "largest_move_of_the_rest_Å": 0.19, "doubts": ["Some of these results are doubtful; see the notes after them."], "with_the_rest_in_its_lowest_known_form": {"about": "Another calculation reached a lower structure of the remaining atoms, by taking VBr₄ off the surface with added Br (4 in the cell). Getting there from this one may take several hops, which weren't calculated, or only another order of the spins.", "energy_eV": {"r²SCAN+rVV10": 7.47, "RPBE": 6.84, "rev-vdW-DF2": 8.05}, "doubts": ["Some of these results are doubtful; see the notes after them."], "notes_on_the_results": {"doubts": ["It's magnetic in r²SCAN+rVV10 (34.9 μB over all atoms) but hardly or not at all in rev-vdW-DF2, so that may be r²SCAN's known excess of magnetism.", "In r²SCAN+rVV10 the program warned of: unconfirmed state.", "In RPBE the program warned of: unconfirmed state.", "In rev-vdW-DF2 the program warned of: unconfirmed state."]}}, "notes_on_the_results": {"doubts": ["It's magnetic in r²SCAN+rVV10 (34.2 μB over all atoms) but hardly or not at all in rev-vdW-DF2, so that may be r²SCAN's known excess of magnetism.", "In r²SCAN+rVV10 the program warned of: unconfirmed state.", "In RPBE the program warned of: unconfirmed state.", "In rev-vdW-DF2 the program warned of: unconfirmed state."]}}]}, "the_modified_layer": {"about": "All in r²SCAN+rVV10, as means over each group. For the surface's own atoms, two numbers are the values before and after the modification. Bonds are judged by distance. A back bond joins two of the starting surface's atoms, other than H and terminal groups, and counts as broken once it's 25% longer or another atom has gone into it. ICOHP (more negative for a stronger covalent bond, and not a bond energy) and the bond order ICOBI come from our DFT code's own, still provisional projection, and compare only between bonds of the same elements. Bader's charges are left out where their basins are in doubt. Löwdin's depend on the projection, and show only trends.", "added_atoms": [{"atoms": "2 Br, bonded to 1 V", "height_over_those_Å": 2.44, "Bader_charge_e": -0.56, "Löwdin_charge_e": -0.38, "Br–V": {"length_Å": 2.438, "ICOHP_eV": -3.43, "ICOBI": 0.7}}], "lowest_and_highest_added_atom_over_the_starting_top_Å": [2.48, 2.48], "mean_distance_to_the_nearest_like_added_atom_Å": {"Br": 5.76}, "the_surface's_atoms": [{"atoms": "2 V, bonded to 1 Br of the added atoms", "rise_Å": 0.21, "Bader_charge_e": [1.68, 1.71], "change_of_Löwdin_charge_e": -0.01, "size_of_the_Hirshfeld_moment_μB": [1.23, 1.36], "back_bonds_an_atom": {"before": 5.0, "kept": 5.0}, "kept_back_bonds": {"to": "N", "length_Å": [2.045, 2.105], "ICOHP_eV": [-3.38, -2.91], "ICOBI": [0.531, 0.432]}}], "broken_back_bonds_in_the_cell": 0, "the_cell's_net_and_summed_absolute_moments_μB": {"before": [5.45, 36.8], "after": [5.39, 37.2], "note": "19.2 of that last sum lies on the held atoms at the slab's back, and not in the modified layer."}}, "levels_eV": {"work_function_before_and_after": {"r²SCAN+rVV10": [3.64, 6.19], "RPBE": [3.5, 5.54], "rev-vdW-DF2": [4.04, 5.79]}, "its_change": {"r²SCAN+rVV10": 2.55, "RPBE": 2.04, "rev-vdW-DF2": 1.75}}, "other_structures": {"others_that_r²SCAN+rVV10_relaxed_to_within_0.01_to_0.2_eV_a_cell": 1}, "structure": {"about": "Relaxed in r²SCAN+rVV10, in Cartesian Å, and without its 32 deepest atoms.", "cell": [[8.183, 0.0, 0.0], [0.0, 8.183, 0.0], [0.0, 0.0, 26.0]], "added": ["Br 6.12 6.13 10.82", "Br 2.05 2.02 10.82"], "others": ["V 6.12 6.14 8.38", "V 2.05 2.03 8.38", "N 4.11 2.04 8.30", "N 6.13 0.02 8.30", "N 4.06 6.14 8.29", "N 2.05 8.15 8.29", "N 2.03 4.12 8.28", "N 0.03 6.12 8.28", "N 8.15 2.07 8.27", "N 6.16 4.06 8.27", "V 4.09 4.09 8.21", "V 8.18 8.18 8.21", "V 4.10 0.01 8.18", "V 0.02 4.11 8.11", "V 6.13 2.04 8.09", "V 2.04 6.13 8.09", "V 4.05 2.05 6.21", "V 6.14 8.14 6.21", "V 4.13 6.14 6.21", "V 2.05 0.04 6.21", "V 2.08 4.05 6.21", "V 8.14 6.17 6.21", "N 6.14 2.04 6.21", "N 2.04 6.14 6.21", "V 6.11 4.13 6.20", "V 0.04 2.02 6.20", "N 0.00 4.09 6.20", "N 4.09 0.00 6.20", "N 4.09 4.09 6.18", "N 0.00 0.00 6.18", "N 6.13 6.14 6.16", "N 2.05 2.04 6.16"]}, "notes_on_the_results": {"doubts": ["It's magnetic in r²SCAN+rVV10 (37.2 μB over all atoms) but hardly or not at all in rev-vdW-DF2, so that may be r²SCAN's known excess of magnetism.", "In r²SCAN+rVV10 the program warned of: unconfirmed state.", "In RPBE the program warned of: unconfirmed state.", "In rev-vdW-DF2 the program warned of: unconfirmed state.", "Of the starting surface: It's magnetic in r²SCAN+rVV10 (36.8 μB over all atoms) but hardly or not at all in rev-vdW-DF2, so that may be r²SCAN's known excess of magnetism.", "Of the starting surface: In r²SCAN+rVV10 the program warned of: unconfirmed state.", "Of the starting surface: In RPBE the program warned of: unconfirmed state.", "Of the starting surface: In rev-vdW-DF2 the program warned of: unconfirmed state."]}, "run_times": ["r²SCAN+rVV10 relaxation of the starting surface in our DFT code, with other functionals' single points (64 atoms): 5,488 s on 16 vCPUs (AMD EPYC).", "r²SCAN+rVV10 relaxations of a gas in our DFT code, with other functionals' single points, 6 runs (1 to 2 atoms): 29 to 2,815 s each on 8 vCPUs (AMD EPYC, AMD EPYC 9755).", "relaxations with the treatment undone, on the learned potential PET-MAD-S (1.6): 69 s on 32 vCPUs (AMD EPYC 9755).", "r²SCAN+rVV10 relaxations of the surfaces that products leave behind, in our DFT code, with other functionals' single points, 2 runs (63 to 64 atoms): 2,286 to 3,452 s each on 32 vCPUs (AMD EPYC, AMD EPYC 9755).", "basin hopping on the learned potentials PET-MAD-XS and PET-MAD-S (1.6), 2 runs (66 atoms): 570 to 595 s each on 16 vCPUs (Intel Xeon).", "r²SCAN+rVV10 relaxations of a coverage's candidates in our DFT code, with other functionals' single points (66 atoms): 3,537 s on 32 vCPUs (AMD EPYC).", "relaxations with a learned potential, and not DFT (66 atoms): 1 s on one shared H100.", "a look for atoms to remove, on the learned potential PET-MAD-S (1.6): 28 s on 32 vCPUs (AMD EPYC 9755)."]}